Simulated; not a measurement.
{"material": "amorphous Al₆₁Zr₃₉ oxide", "family": "amorphous high-κ oxides", "design": {"base": "Al", "second": "Zr", "second_percent": 39, "third": null, "third_percent": 0, "fourth": null, "fourth_percent": 0, "nitrogen": 0}, "nominal_atomic_percent": {"Al": 22.63, "O": 62.89, "Zr": 14.47}, "method": "One cell of this glass, which learned potentials quenched from the melt and DFT then relaxed. One cell's values scatter about the glass's. Springs kept the hot anions from pairing. So fast a quench leaves more disorder than a real glass has, and the composition may really crystallise or unmix. VASP then calculated the cells in r²SCAN+rVV10 at one k-point, without spin. A cell counts as relaxed if no force is over 0.15 eV/Å. A learned potential proposes how the ions follow a strain or a field, and directions in which it slides are pinned. That can leave one cell's modulus a fifth too high. The moduli are Voigt's averages, an upper bound. Neighbours are counted within 1.32 times the cation's usual distance to its three nearest anions, and their means are over the cations. The mean bond length averages each kind of bond's median. The formation energy is from the elements' crystals and molecules, whose runs had their own cutoff and k-meshes, with no correction. The electrons' responses are plain r²SCAN's. The spectrum is of independent electrons on a finer mesh, with the empty bands raised by HSE06's shift. Tauc's line is fitted where α is 30,000 to 200,000 per cm, and no gap is given where it ends well below the cells' lowest transitions. The index is at 633 nm, from ε∞ in a finite field, with that spectrum's dispersion.", "check_against_measurements": {"summary": "Against measurements on dense films and bulk glasses of oxides and oxynitrides, this method's mean error, and its root-mean-square error in a change, were: density 1% low and 5% (45 cases); Young's modulus 18% low and 21% (29 cases); index 1% high and 3% (34 cases); dielectric constant κ 3% low and 37% (76 cases); Tauc gap 13% low and 23% (31 cases, and 1 with no value). Over amorphous materials of all sorts, they were 1% high and 2% for 50 bond lengths, and 1% high and 13% for 53 coordination numbers. No formation energy or thermal conductivity was compared.", "properties": {"density": {"bar": "met", "least_change_taken_as_resolved": "12%"}, "Young's modulus": {"bar": "missed, with an error in a change of 21% (23% among films), against a bar of 11% and 64% for predicting no change", "least_change_taken_as_resolved": "26%"}, "refractive index": {"bar": "missed, with an error in a change of 4.1% among films, against a bar of 3.5% and 19% for predicting no change", "least_change_taken_as_resolved": "7%"}, "dielectric constant κ": {"bar": "missed, with an error in a change of 37% (45% among films), against a bar of 15% and 90% for predicting no change", "least_change_taken_as_resolved": "57%"}, "Tauc gap": {"bar": "missed, with an error in a change of 23%, against a bar of 9% and 39% for predicting no change", "least_change_taken_as_resolved": "26%"}, "mean bond length": {"bar": "missed, with an error in a change of 2.7% among films, against a bar of 2% and 22% for predicting no change", "least_change_taken_as_resolved": "4%"}, "mean coordination number": {"bar": "missed, with an error in a change of 13% (15% among films), against a bar of 10% and 69% for predicting no change", "least_change_taken_as_resolved": "17%"}}}, "known_limit": "In the comparison with measurements, five of nine films with much La or Zr had a calculated κ of 1.6 to 1.8 times the measured one, though two of LaLuO₃ had a third too little. So a rise in κ that comes from adding either may not be real.", "atoms_in_the_cell": {"Al": 22, "O": 61, "Zr": 14}, "density_g_per_cm3": 4.233, "youngs_modulus_gpa": 139.733, "mean_coordination": 5.417, "mean_bond_length_angstrom": 1.966, "formation_energy_ev_per_atom": -3.418, "static_dielectric_constant": 12.437, "refractive_index": 1.898, "tauc_gap_ev": 5.442, "bulk_modulus_gpa": 126.676, "shear_modulus_gpa": 53.084, "electronic_dielectric_constant": 3.516, "hse06_gap_between_levels_at_gamma_ev": 5.274, "failures": [], "structure_from_the_learned_potential": {"cubic_cell_side_angstrom": 10.374, "positions_angstrom": {"Al": [[4.021, 10.266, 6.955], [2.777, 8.303, 3.747], [6.906, 6.348, 9.74], [3.502, 6.434, 10.076], [6.232, 8.313, 7.457], [9.478, 4.89, 0.191], [9.171, 2.588, 8.233], [6.795, 1.97, 3.937], [9.684, 4.06, 3.58], [5.078, 5.701, 7.144], [8.774, 9.154, 2.873], [9.69, 1.073, 5.493], [1.302, 2.218, 2.928], [3.833, 3.221, 4.485], [2.469, 0.469, 4.83], [0.214, 7.287, 9.825], [2.23, 5.136, 2.273], [3.175, 3.23, 0.568], [0.285, 6.992, 2.581], [6.426, 0.816, 7.78], [1.107, 9.958, 1.711], [9.773, 5.715, 7.305]], "O": [[4.489, 8.196, 3.242], [6.423, 6.687, 8.118], [9.664, 3.307, 9.793], [9.32, 7.438, 3.733], [5.591, 3.035, 4.648], [6.953, 9.615, 8.386], [0.649, 5.262, 3.496], [9.408, 0.884, 9.491], [6.594, 8.106, 5.743], [3.273, 1.359, 6.264], [9.202, 9.94, 6.797], [0.365, 1.182, 1.844], [7.669, 4.94, 0.085], [0.932, 0.091, 5.556], [9.303, 3.914, 1.835], [4.904, 3.335, 1.212], [2.813, 1.908, 3.808], [7.48, 2.171, 7.711], [0.64, 8.274, 7.411], [6.426, 6.055, 2.83], [5.441, 6.04, 0.385], [9.724, 8.79, 9.554], [7.144, 1.495, 10.299], [7.06, 8.52, 3.156], [10.313, 8.687, 1.968], [3.786, 6.511, 6.023], [5.403, 3.922, 7.493], [8.318, 0.036, 1.647], [5.757, 0.207, 6.224], [7.197, 2.594, 2.312], [5.819, 0.657, 3.302], [3.841, 6.036, 8.402], [2.993, 5.124, 0.695], [3.345, 4.684, 3.593], [8.039, 1.984, 5.136], [3.064, 3.866, 5.964], [9.175, 10.048, 4.307], [0.01, 6.253, 0.972], [2.732, 3.027, 9.262], [10.295, 1.778, 7.164], [5.706, 9.737, 0.644], [0.075, 2.569, 4.162], [1.666, 7.686, 5.074], [1.734, 9.896, 0.101], [4.729, 0.998, 8.399], [3.619, 9.478, 5.224], [1.922, 7.198, 9.411], [4.509, 8.656, 7.746], [6.328, 5.507, 5.827], [8.978, 6.848, 6.194], [8.898, 4.17, 7.226], [2.503, 9.876, 8.021], [1.115, 5.687, 6.842], [3.942, 8.045, 0.387], [2.134, 9.849, 3.156], [2.112, 6.985, 2.645], [1.848, 3.395, 1.788], [9.624, 6.013, 9.038], [3.737, 1.247, 0.688], [7.415, 7.751, 0.305], [8.289, 4.638, 4.455]], "Zr": [[2.19, 5.577, 5.175], [0.338, 10.236, 8.142], [8.005, 9.687, 10.131], [3.692, 2.826, 7.634], [6.454, 4.502, 1.651], [7.529, 6.596, 4.592], [10.091, 8.553, 5.577], [5.694, 1.286, 1.281], [7.195, 3.674, 6.204], [9.007, 1.981, 0.938], [5.642, 9.393, 4.497], [3.599, 9.919, 9.902], [2.569, 7.574, 7.471], [5.651, 7.81, 1.573]]}}, "structure_relaxed_by_dft": {"cubic_cell_side_angstrom": 10.375, "positions_angstrom": {"Al": [[4.026, 10.278, 6.957], [2.784, 8.305, 3.751], [6.9, 6.354, 9.739], [3.505, 6.429, 10.076], [6.239, 8.322, 7.461], [9.483, 4.891, 0.186], [9.18, 2.582, 8.231], [6.803, 1.981, 3.928], [9.68, 4.061, 3.572], [5.075, 5.696, 7.136], [8.77, 9.151, 2.878], [9.691, 1.063, 5.5], [1.3, 2.209, 2.927], [3.835, 3.219, 4.49], [2.477, 0.475, 4.835], [0.222, 7.29, 9.82], [2.227, 5.131, 2.272], [3.167, 3.222, 0.567], [0.281, 6.993, 2.582], [6.427, 0.825, 7.803], [1.108, 9.955, 1.703], [9.783, 5.711, 7.298]], "O": [[4.495, 8.196, 3.26], [6.414, 6.694, 8.119], [9.655, 3.309, 9.786], [9.316, 7.434, 3.728], [5.592, 3.035, 4.646], [6.963, 9.62, 8.387], [0.646, 5.263, 3.494], [9.401, 0.889, 9.497], [6.596, 8.106, 5.749], [3.286, 1.37, 6.252], [9.204, 9.94, 6.805], [0.364, 1.177, 1.84], [7.674, 4.957, 0.084], [0.933, 0.086, 5.536], [9.313, 3.913, 1.824], [4.898, 3.328, 1.197], [2.812, 1.912, 3.81], [7.488, 2.177, 7.715], [0.634, 8.269, 7.425], [6.417, 6.059, 2.824], [5.431, 6.042, 0.377], [9.726, 8.792, 9.566], [7.134, 1.48, 10.296], [7.06, 8.522, 3.161], [10.314, 8.691, 1.977], [3.798, 6.519, 6.018], [5.404, 3.916, 7.489], [8.312, 0.031, 1.657], [5.763, 0.208, 6.239], [7.195, 2.601, 2.301], [5.83, 0.661, 3.308], [3.839, 6.031, 8.397], [2.989, 5.122, 0.694], [3.346, 4.68, 3.595], [8.041, 1.981, 5.135], [3.06, 3.878, 5.965], [9.167, 10.037, 4.32], [0.007, 6.26, 0.97], [2.715, 3.021, 9.265], [10.307, 1.761, 7.169], [5.693, 9.737, 0.644], [0.07, 2.571, 4.153], [1.678, 7.692, 5.084], [1.72, 9.899, 0.082], [4.728, 1.001, 8.407], [3.622, 9.482, 5.233], [1.931, 7.203, 9.41], [4.514, 8.666, 7.754], [6.328, 5.501, 5.826], [8.984, 6.841, 6.192], [8.919, 4.162, 7.215], [2.509, 9.886, 8.014], [1.122, 5.689, 6.836], [3.928, 8.039, 0.402], [2.148, 9.851, 3.144], [2.111, 6.983, 2.657], [1.85, 3.388, 1.795], [9.644, 6.01, 9.032], [3.721, 1.241, 0.688], [7.406, 7.752, 0.311], [8.283, 4.635, 4.443]], "Zr": [[2.192, 5.582, 5.164], [0.343, 10.226, 8.166], [7.997, 9.686, 10.143], [3.681, 2.837, 7.637], [6.444, 4.508, 1.641], [7.523, 6.593, 4.588], [10.095, 8.555, 5.583], [5.685, 1.289, 1.286], [7.204, 3.673, 6.203], [9.009, 1.98, 0.931], [5.65, 9.402, 4.506], [3.597, 9.911, 9.901], [2.578, 7.573, 7.463], [5.641, 7.813, 1.581]]}}, "run_times": ["melt and quench on the learned potential PET-MAD-S 1.6 (with VASP's single points, to correct its pressure), 6 runs (97 atoms): 4,311 to 9,813 s each on 4 vCPUs (AMD EPYC).", "r²SCAN+rVV10 relaxation in VASP, 6 runs (97 atoms): 340 to 536 s each on 16 vCPUs (AMD EPYC).", "r²SCAN response to a field in VASP, 4 runs (97 atoms): 771 to 1,026 s each on 16 vCPUs (AMD EPYC, Intel Xeon).", "r²SCAN+rVV10 force constants in VASP, 4 runs (97 atoms): 388 to 682 s each on 16 vCPUs (AMD EPYC).", "r²SCAN+rVV10 elastic constants in VASP, 6 runs (97 atoms): 568 to 917 s each on 16 vCPUs (AMD EPYC, Intel Xeon).", "HSE06 levels in VASP, 4 runs (97 atoms): 134 to 235 s each on 16 vCPUs (AMD EPYC, Intel Xeon).", "r²SCAN optical spectrum in VASP, 4 runs (97 atoms): 372 to 843 s each on 16 vCPUs (AMD EPYC, Intel Xeon)."]}